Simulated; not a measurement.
{"formula": "TiV2Al", "space_group": "F-43m", "property": "optical response and colour of a metal", "method": {"name": "r²SCAN", "program": "dft", "known_error": "In our tests on 21 metals, its reflectance near 633 nm missed the measured one by 4 percentage points in the median, but by 19 to 28 in copper, TiN and AuAl₂, and in an earlier test by 38 in VN."}, "notes": ["The spectrum is that of independent particles, without local fields or spin–orbit coupling. The free electrons' damping isn't calculated, but taken as 0.1 eV. The transitions between bands are smeared by 0.1 eV, and their lifetimes, which would smooth peaks and dips, are left out.", "A reflectance is a flat surface's at normal incidence, and the colour is that of its mirror reflection in daylight. They and ε are means over polarisations. The film is free-standing and has that mean ε, and the sunlight is AM1.5G. The sphere is far smaller than the wavelength, and a value for a range is a mean over photon energy. The dip is the lowest clear local minimum from 390 to 750 nm, and its place is only rough.", "These are the figures of the magnetic order that is given, and can change much with that order. The plasma energy and colour can be far off if the moments are false.", "The lowest plasmon is taken as the first energy at which ε₁ rises through zero with an ε₂ under 2, or under 5 if that zero is sharp. The strongest peak of energy loss can lie far higher.", "The remaining notes are on the crystal's structure and ground state.", "r²SCAN can give a metal moments that are too large, or that the real one lacks, and can choose the wrong order.", "r²SCAN's large moments on V made several metals' volumes over 5% too large in our tests."], "structure": {"cell": {"a": 6.24}, "sites": [["Ti", "4a", 0, 0, 0], ["V", "4b", 0.5, 0.5, 0.5], ["V", "4c", 0.25, 0.25, 0.25], ["Al", "4d", 0.75, 0.75, 0.75]], "relaxed_in": "r²SCAN", "starting_structure": "a calculated one from the Open Quantum Materials Database"}, "values": {"unscreened_plasma_energy_of_free_electrons_eV": 3.19, "lowest_plasmon_eV": 7.74, "interband_onset_eV": null, "reflectance_percent": {"450 nm": 49, "550 nm": 48, "633 nm": 52, "650 nm": 54}, "permittivity_at_633_nm": {"ε1": 2.5, "ε2": 21}, "dip_in_reflectance": {"wavelength_nm": 520, "reflectance_percent": 48}, "interband_ε2": {"0.5 eV": 17, "0.75 eV": 16, "1 eV": 24, "1.25 eV": 41, "1.5 eV": 32, "2 eV": 20, "3 eV": 20, "5 eV": 7.3}, "colour_CIELAB": {"L*": 76, "a*": 3, "b*": 0, "C*": 3}, "sunlight_absorbed_by_an_opaque_piece_percent": 46, "daylight_through_a_10_nm_film_percent": 24, "absorption_of_a_small_sphere_in_water_um2_per_um3": {"400 to 700 nm": 12, "700 to 1350 nm": 3.7}, "mean_interband_ε2_from_800_to_2500_nm": 27}, "ground_state": {"method": "r²SCAN", "program": "dft", "energy_above_hull_meV_per_atom": 35, "magnetic_order": "ferrimagnetic"}, "notes_on_the_results": {"notes": ["The mean ε₁ first rises through zero at 0.58 eV, but with an ε₂ of 20 that is too damped to count as a plasmon. The lowest zero that is sharp, or has little loss, is the plasmon at 7.74 eV.", "Up to 8 eV, the mean ε₂ of the transitions between bands has local peaks of 45 at 1.3 eV and 22 at 3.2 eV. It is already over 1 at 0.3 eV, the lowest energy that is looked at, so no onset is given. A clear window, in which it stays under 1 just above the plasmon, is looked for only where the plasmon lies under 5 eV.", "The absorption of a small sphere of it in water has no strong, clear peak between 0.5 and 5 eV, but rises to 73 μm² per μm³ by 5 eV. The sphere's plasmon needs ε₁ near −3.5 and a small ε₂."]}, "run_times": {"this_property": ["r²SCAN single point with independent-particle optics (4 atoms, 15×15×15 k-mesh, 56 bands, k·p interpolation between the k-points, spin-polarised): 65 s on 4 vCPUs (AMD EPYC)."]}}